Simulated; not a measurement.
{"series": "Ru(dmbd)(CO)2* → Ru(dmbd)(CO)* + CO* (dmbd is 2,3-dimethylbutadiene, C6H10), on the clean faces of conductors", "what_changes": "the face", "about": "These values are gathered from the members' own records, and the series may have further members that aren't given here. A pair of members is compared in the methods that have both. The methods disagree on it if two put it in opposite orders, each by more than any stated margin, and it's otherwise too close to tell if one is within that margin. Signs are counted likewise. A percentage is null where the mean size is within the margin. Agreement between methods doesn't show that they're right.", "quantities": [{"quantity": "the reaction's energy, in eV", "methods_and_checks": ["Plane-wave PAW DFT. rev-vdW-DF2 made the structures and vibrations, from starts that learned potentials proposed, and r²SCAN+rVV10, optB88-vdW and RPBE are single points on those structures. optB88-vdW is close kin to rev-vdW-DF2, so their agreement shows little, and RPBE has no dispersion, so it binds large fragments too weakly. A star marks what is adsorbed. Each fragment is alone in its cell on a clean face, where a film that grows is crowded and rough. Energies are electronic, with no zero-point energy unless they say so. Against 9 binding energies of H, O and small molecules on Ru, Rh and Ir, derived from measurements, the mean absolute error was 0.33 eV (29% of the mean size) in rev-vdW-DF2, 0.49 (43%) in r²SCAN+rVV10, 0.33 (29%) in optB88-vdW and 0.29 (25%) in RPBE. In rev-vdW-DF2, all of them were too strong. RPBE's error is mostly that of NH₃ and two alkanes, which it binds too weakly or not at all. In rev-vdW-DF2, 7 differences between them of over 0.2 eV (0.61 on average) were 25% off, and 100% had the right sign. So rev-vdW-DF2 missed our pass mark (0.2 eV and 25%, with differences under 50% off and 85% right in sign). Trends between faces are barely tested. No measured case had a halogen, a precursor or a large ligand, or was on Mo or a compound. In all 26 whole reactions that were checked against tabulated enthalpies (of metal halides, carbonyls and RuO₄), all four methods put the way from the gaseous precursor to the film too far uphill, by a mean 1.6 to 1.9 eV a molecule (47% to 57% of the mean size). Their spread doesn't show this error, and how it's shared among the steps is unknown."], "members": [{"member": "CsCl-type RuSi(110)", "rev-vdW-DF2": -0.5, "r²SCAN+rVV10": -0.56, "optB88-vdW": -0.48, "RPBE": -0.71}, {"member": "Ru(0001)", "rev-vdW-DF2": -0.05, "r²SCAN+rVV10": -0.13, "optB88-vdW": -0.12, "RPBE": 0.03}, {"member": "Ru(10-11)", "rev-vdW-DF2": -0.43, "r²SCAN+rVV10": -0.49, "optB88-vdW": -0.35, "RPBE": -0.24}, {"member": "Ru(10-15)", "note": "Ru(dmbd)(CO)2* is 0.18 eV higher in rev-vdW-DF2 in the lowest pose found with no bond past the usual limit.", "rev-vdW-DF2": -0.12, "r²SCAN+rVV10": -0.16, "optB88-vdW": -0.01, "RPBE": 0.04}, {"member": "RuAl(100)", "rev-vdW-DF2": -0.13, "r²SCAN+rVV10": -0.13, "optB88-vdW": -0.12, "RPBE": -0.34}, {"member": "RuAl(110)", "rev-vdW-DF2": -0.31, "r²SCAN+rVV10": -0.29, "optB88-vdW": -0.4, "RPBE": -0.67}], "agreement": {"margin": 0.05, "all methods but RPBE": {"on_each_member's_sign": {"agree": 4, "disagree": 0, "too_close_to_tell": 2}, "on_each_pair's_order": {"agree": 11, "disagree": 1, "too_close_to_tell": 3}}, "all methods": {"on_each_member's_sign": {"agree": 4, "disagree": 0, "too_close_to_tell": 2}, "on_each_pair's_order": {"agree": 9, "disagree": 3, "too_close_to_tell": 3}}, "r²SCAN+rVV10 against rev-vdW-DF2": {"on_each_member's_sign": {"agree": 5, "disagree": 0, "too_close_to_tell": 1}, "on_each_pair's_order": {"agree": 12, "disagree": 0, "too_close_to_tell": 3}, "mean_difference": -0.0367, "mean_absolute_difference_as_percent_of_the_mean_size": 16.9, "mean_absolute_difference_in_changes_between_members_as_percent_of_their_mean_size": 20.8}, "optB88-vdW against rev-vdW-DF2": {"on_each_member's_sign": {"agree": 4, "disagree": 0, "too_close_to_tell": 2}, "on_each_pair's_order": {"agree": 11, "disagree": 1, "too_close_to_tell": 3}, "mean_difference": 0.01, "mean_absolute_difference_as_percent_of_the_mean_size": 24.7, "mean_absolute_difference_in_changes_between_members_as_percent_of_their_mean_size": 43.5}, "RPBE against rev-vdW-DF2": {"on_each_member's_sign": {"agree": 4, "disagree": 0, "too_close_to_tell": 2}, "on_each_pair's_order": {"agree": 10, "disagree": 2, "too_close_to_tell": 3}, "mean_difference": -0.0583, "mean_absolute_difference_as_percent_of_the_mean_size": 78.6, "mean_absolute_difference_in_changes_between_members_as_percent_of_their_mean_size": 123.5}}}, {"quantity": "the barrier, as the rise from the reactants to the highest of them, the top and the products, in eV", "methods_and_checks": ["Plane-wave PAW DFT. rev-vdW-DF2 made the structures and vibrations, from starts that learned potentials proposed, and r²SCAN+rVV10, optB88-vdW and RPBE are single points on those structures. optB88-vdW is close kin to rev-vdW-DF2, so their agreement shows little, and RPBE has no dispersion, so it binds large fragments too weakly. A star marks what is adsorbed. Each fragment is alone in its cell on a clean face, where a film that grows is crowded and rough. Energies are electronic, with no zero-point energy unless they say so. Against 15 barriers of small molecules on Ru, Rh, Ir and NiAl, derived from measurements (three are those of functionals that match molecular beams, one of them RPBE), the mean absolute error was 0.41 eV (46% of the mean size) in rev-vdW-DF2, 0.50 (55%) in r²SCAN+rVV10, 0.35 (39%) in optB88-vdW and 0.16 (18%) in RPBE. On average rev-vdW-DF2 put the 7 from the gas 0.56 eV (77%) too low, the 5 splittings on the surface 0.29 eV (31%) too low and the 3 recombinations 0.28 eV (22%) too high. In rev-vdW-DF2, 29 differences between them of over 0.2 eV (0.87 on average) were 58% off, and 86% had the right sign. So rev-vdW-DF2 missed our pass mark (0.2 eV and 25%, with differences under 50% off and 85% right in sign). RPBE met it. Trends between faces are barely tested. No measured case had a halogen, a precursor or a large ligand, or was on Mo or a silicide. In all 26 whole reactions that were checked against tabulated enthalpies (of metal halides, carbonyls and RuO₄), all four methods put the way from the gaseous precursor to the film too far uphill, by a mean 1.6 to 1.9 eV a molecule (47% to 57% of the mean size). Their spread doesn't show this error, and how it's shared among the steps is unknown."], "members": [{"member": "CsCl-type RuSi(110)", "rev-vdW-DF2": 0.12, "r²SCAN+rVV10": 0.13, "optB88-vdW": 0.11, "RPBE": 0.17}, {"member": "Ru(0001)", "rev-vdW-DF2": 0.44, "r²SCAN+rVV10": 0.5, "optB88-vdW": 0.29, "RPBE": 0.04}, {"member": "Ru(10-11)", "rev-vdW-DF2": 0.28, "r²SCAN+rVV10": 0.33, "optB88-vdW": 0.2, "RPBE": 0.03}, {"member": "Ru(10-15)", "note": "On the lowest proposed path DFT found no saddle, and its start relaxed straight to the products. Ru(dmbd)(CO)2* is 0.18 eV higher in rev-vdW-DF2 in the lowest pose found with no bond past the usual limit. ", "rev-vdW-DF2": 0.0, "r²SCAN+rVV10": 0.04, "optB88-vdW": 0.0, "RPBE": 0.04}, {"member": "RuAl(100)", "rev-vdW-DF2": 0.49, "r²SCAN+rVV10": 0.38, "optB88-vdW": 0.61, "RPBE": 0.7}, {"member": "RuAl(110)", "rev-vdW-DF2": 0.27, "r²SCAN+rVV10": 0.31, "optB88-vdW": 0.25, "RPBE": 0.18}], "agreement": {"margin": 0.05, "all methods but RPBE": {"on_each_member's_sign": {"agree": 5, "disagree": 0, "too_close_to_tell": 1}, "on_each_pair's_order": {"agree": 11, "disagree": 1, "too_close_to_tell": 3}}, "all methods": {"on_each_member's_sign": {"agree": 3, "disagree": 0, "too_close_to_tell": 3}, "on_each_pair's_order": {"agree": 5, "disagree": 4, "too_close_to_tell": 6}}, "r²SCAN+rVV10 against rev-vdW-DF2": {"on_each_member's_sign": {"agree": 5, "disagree": 0, "too_close_to_tell": 1}, "on_each_pair's_order": {"agree": 12, "disagree": 0, "too_close_to_tell": 3}, "mean_difference": 0.015, "mean_absolute_difference_as_percent_of_the_mean_size": 19.4, "mean_absolute_difference_in_changes_between_members_as_percent_of_their_mean_size": 28.4}, "optB88-vdW against rev-vdW-DF2": {"on_each_member's_sign": {"agree": 5, "disagree": 0, "too_close_to_tell": 1}, "on_each_pair's_order": {"agree": 12, "disagree": 0, "too_close_to_tell": 3}, "mean_difference": -0.0233, "mean_absolute_difference_as_percent_of_the_mean_size": 23.8, "mean_absolute_difference_in_changes_between_members_as_percent_of_their_mean_size": 46.8}, "RPBE against rev-vdW-DF2": {"on_each_member's_sign": {"agree": 3, "disagree": 0, "too_close_to_tell": 3}, "on_each_pair's_order": {"agree": 6, "disagree": 3, "too_close_to_tell": 6}, "mean_difference": -0.0733, "mean_absolute_difference_as_percent_of_the_mean_size": 65.0, "mean_absolute_difference_in_changes_between_members_as_percent_of_their_mean_size": 119.3}}}]}